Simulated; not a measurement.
{"property": "binding of a point defect to a dislocation", "host": "Si", "host_structure": "diamond-cubic", "dislocation": "90° Shockley partial", "burgers_vector": "1/6⟨112⟩, 2.22 Å long", "line": "⟨110⟩", "glide_plane": "{111}", "form": "glide set, with the double-period reconstruction", "defect": "Zr in place of Si", "series": ["Substitutes for Si, and its vacancy, at the 90° Shockley partial (double period) in Si, by defect", "Zr in place of Si at the dislocations of Si, by dislocation", "Substitutional Zr at the 90° Shockley partial (double period) in diamond-cubic elements, by host"], "definition": "The defect's energy in the perfect crystal less that at its best place found at the core, each over the same cell without it, so that a positive value means attraction. The defect is defined by the atoms added and removed, and may take any shape. The main value has the Fermi level at the middle of each method's own gap, and on each side the charge that HSE06 makes stable there, among those found. The cores' own bands keep their filling.", "cell": "A periodic cell of 576 atoms, 15.4 Å long along the line, has two straight dislocations of opposite sign, joined by a ribbon of intrinsic stacking fault. Each lies 19 Å from the nearest other, and the cell was strained to cancel its mean stress, except along the line. One dislocation takes the defect.", "method": "Plane-wave PAW DFT in our DFT code, at 0 K, with no vibrations or spin–orbit coupling. Every run has a cutoff of 330 eV (the middle of its fade, and below the program's default for many elements) and Gaussian smearing of 0.01 eV. r²SCAN relaxed the structures, at its own lattice. The values in HSE06 and a dielectric-dependent r²SCAN hybrid (8.5% exact exchange, which is 1/ε∞ in r²SCAN) are single points on those. Each supercell's energy follows our DFT code's search for lower electronic states, magnetic ones included. The reference is a perfect supercell of 576 atoms with the same length along the line. Forces are under 0.02 eV/Å, at the k-point (¼, ¼, ¼). Charged cells have Kumagai and Oba's correction, with r²SCAN's static permittivity (a mean of 11.7), and the two cells are aligned by the potential at the atoms farthest from the cores. A charge counts only where our own test finds its carriers bound to the defect, and not spread through the cell or along a core. A carrier that only a hybrid's own relaxation would trap is missed.", "search": "At the core the learned potential PET-MAD made 79 relaxations, from unlike sites and from random leaps. At each charge of the main search another learned potential relaxed 59 starts. DFT relaxed 26 structures: the lowest of those and some sites picked for their strain or bonding, and at other charges its own lowest and some with a bond opened. The perfect crystal was searched likewise, with 6 in DFT.", "known_errors": "This kind of calculation missed its small check against measurements. In Si, r²SCAN binds neutral O 44% and neutral B 90% more strongly than measured, and neutral Au 53% more weakly, though measurements average over sites. A weaker check of sites, mostly against images of nitride alloys, passed with 9 of 10: in eight cases in GaN, AlN and diamond (four from one experiment) r²SCAN puts the solute on the observed side of the core, as its size alone would, and in GaN it picks the dislocation that gathers more Al, but not the one that gathers more Mg. Binding energies in other hosts, and the charge levels, are unchecked. In 15 repeats, a cell with 1.8 times the atoms changed r²SCAN's binding by 0.025 eV (3%) on average, and by up to 0.08 eV (20%) for a charged dopant in GaAs. In 5, a longer line changed it by 0.016 eV (1%) on average. In 29 random cases, two searches from different seeds, one twice as wide and neither with exchanges of atoms, gave main values within 0.05 eV in 25. For a vacancy and an interstitial in SiC they differed by 0.6 and 0.7 eV (19 and 66%). In 6 cases the energy at some charge differed by over 0.1 eV, so the other charges and the levels are less sure. On 67 bindings in 14 semiconductors, r²SCAN in VASP differed by 0.024 eV (2%) on average, and at most by 0.18 eV (43%), for Cu in InP. That leaves out five in which VASP ended in another spin state, and those in which it gave no value. In 58 tests of r²SCAN, PBEsol and RPBE on small cells, these settings gave forces within 0.5% of those at 600 eV with the default cores.", "charge": {"at_the_core": 0, "in_the_perfect_crystal": 0}, "binding_energy_eV": {"r²SCAN": 1.49, "HSE06": 1.52, "dielectric-dependent r²SCAN hybrid": 1.48}, "agreement": "All find attraction. They span 0.04 eV, or 3% of their mean size.", "by_charge": {"+2": {"r²SCAN at the core": "9 Si at 2.48–3.00 Å, 0.0 μB, but not stable while the clean core is neutral, so the core itself may hold these carriers", "r²SCAN in the perfect crystal": "8 Si at 2.58–3.22 Å, 0.0 μB, and metastable, as freeing carriers to a band gains 0.40 eV"}, "+1": {"r²SCAN at the core": "leaves holes in a band", "r²SCAN in the perfect crystal": "leaves holes in a band"}, "0": {"r²SCAN at the core": "10 Si at 2.61–3.22 Å, 0.0 μB", "r²SCAN in the perfect crystal": "7 Si at 2.54–3.16 Å, 0.0 μB", "binding_eV": {"r²SCAN": 1.49, "HSE06": 1.52}}, "−1": {"r²SCAN at the core": "10 Si at 2.62–3.13 Å, 1.0 μB, but not stable while the clean core is neutral, so the core itself may hold these carriers", "r²SCAN in the perfect crystal": "not calculated"}, "−2": {"r²SCAN at the core": "6 Si at 2.58–3.10 Å, 0.0 μB, but not stable while the clean core is neutral, so the core itself may hold these carriers", "r²SCAN in the perfect crystal": "leaves electrons in a band"}}, "charge_levels": {"about": "Transitions between the charges that count, in eV above the perfect crystal's valence edge, so with no shallow, hydrogen-like ones. HSE06 has only the charges that r²SCAN makes stable in or near its gap, at the core or in the crystal. The core's are given only within the window in which the clean core stays neutral, as judged by the clean array's bands and by opening a bond to trap two carriers.", "r²SCAN": {"crystal's_gap": 0.77, "in_the_perfect_crystal": "none found", "window": [0.07, 0.59], "at_the_core": "none found", "binding_eV_with_the_Fermi_level_at_the_window's_ends": [1.49, 1.49]}, "HSE06": {"crystal's_gap": 1.15, "in_the_perfect_crystal": "none found", "window": [0.09, 0.97], "at_the_core": "none found", "binding_eV_with_the_Fermi_level_at_the_window's_ends": [1.52, 1.52]}}, "by_place": {"about": "r²SCAN's binding at each unlike place that it relaxed, with the charge 0 there and in the perfect crystal.", "columns": ["x from the core's middle (Å)", "y", "the clean site's volume (% over the crystal's)", "nearest atoms", "binding (eV)"], "rows": [[2.3, 0.6, -2.7, "10 Si at 2.61–3.22 Å", 1.49], [-0.2, 0.4, 2.3, "5 Si at 2.53–2.94 Å", 1.24], [-1.2, -0.8, 0.8, "8 Si at 2.53–3.15 Å", 1.21], [-0.8, 0.7, 2.3, "6 Si at 2.61–3.21 Å", 1.2], [1.2, -0.7, 0.0, "7 Si at 2.54–3.17 Å", 1.03], [0.9, 0.7, 2.2, "5 Si at 2.61–3.15 Å", 1.03], [0.0, 2.7, 6.6, "4 Si at 2.59–2.65 Å", 0.72], [-11.0, -8.9, 0.1, "4 Si at 2.61 Å", -0.06, "between the dislocations"], [-2.6, -2.9, -5.9, "7 Si at 2.59–3.16 Å", -0.27]]}, "structures_in_r²SCAN": {"about": "Of the main states. Atoms are given in Å from the guest, with z along the line, and at the core y normal to {111}. The crystal's nearest neighbours are 2.36 Å apart. A Löwdin charge depends on its basis, and suits only a comparison of the two places.", "clean_core": {"period_ang": 7.7, "in_7.70_ang_of_line": {"rings_of_3_4_5_or_7_atoms": {"5": 4, "7": 8}, "atoms_without_their_four_usual_neighbours": {}}, "shortest_and_longest_bonds_ang": {"Si–Si": [2.31, 2.46]}, "least_and_greatest_bond_angle_deg": [94, 134]}, "at_the_core": {"ang_from_the_core's_middle": 2.3, "side": "away from the extra half-plane (stretched)", "clean_site's_Voronoi_volume_percent_over_the_crystal's": -2.7, "clean_site's_neighbours": {"Si": 4}, "electron's_potential_energy_at_the_clean_site_over_the_far_atoms'_eV": 0.06, "nearest_atoms": "10 Si at 2.61–3.22 Å", "ang_off_its_site": 1.13, "host_atoms_that_moved_over_0.3_bonds": 2, "Lowdin_charge_e": 0.5, "moment_added_to_the_cell_muB": 0.0, "atoms": ["Zr 0.00 0.00 0.00", "Si 1.88 -0.22 1.80", "Si 1.45 -0.32 -2.17", "Si -1.73 -1.08 -1.70", "Si -2.74 -0.22 0.38", "Si 0.02 2.87 -0.01", "Si 0.93 -2.88 -0.01", "Si 1.21 2.09 -1.99", "Si 1.26 2.12 1.94", "Si -2.36 2.13 0.09", "Si -1.73 -1.13 2.47", "Si 0.55 -1.06 3.48"]}, "in_the_perfect_crystal": {"nearest_atoms": "7 Si at 2.54–3.16 Å", "ang_off_its_site": 0.89, "host_atoms_that_moved_over_0.3_bonds": 0, "Lowdin_charge_e": 0.62, "moment_added_to_the_cell_muB": 0.0, "relaxation_volume_from_the_cell's_pressure_ang3": 6.6, "atoms": ["Zr 0.00 0.00 0.00", "Si 1.29 0.17 -2.19", "Si 1.29 0.17 2.19", "Si -2.54 0.18 0.00", "Si 0.00 2.86 0.00", "Si -2.26 -2.20 0.00", "Si 1.14 -2.21 1.96", "Si 1.14 -2.21 -1.96", "Si -1.11 -2.99 -1.92", "Si -1.11 -2.99 1.92", "Si 2.23 -2.99 0.00", "Si -0.01 0.91 -3.95", "Si -0.01 0.91 3.95", "Si -3.44 0.91 -2.00", "Si -3.44 0.91 2.00", "Si 3.47 0.91 1.97", "Si 3.47 0.91 -1.97"]}}, "run_times": ["r²SCAN relaxation of the host alone in the dipole's cell, with a search for lower electronic states, in our DFT code (576 atoms): 339 s on 32 vCPUs (AMD EPYC).", "a search of a defect's sites and shapes, with the learned potential PET-MAD, 2 runs (576 atoms): 369 to 451 s each on 16 vCPUs (AMD EPYC).", "r²SCAN relaxation of the defect in the dipole's cell, with a search for lower electronic states, in our DFT code, 26 runs (576 atoms): 44 to 144 s each on one H100.", "relaxations with a learned potential, and not DFT, 9 runs (576 atoms): 4 to 16 s each on one shared H100.", "r²SCAN relaxation of the host after the guest has left, in the dipole's cell, with a search for lower electronic states, in our DFT code, 3 runs (576 atoms): 28 to 31 s each on one H100.", "HSE06 single point of the defect in the dipole's cell, with a search for lower electronic states, in our DFT code, 3 runs (576 atoms): 59 to 62 s each on one H100.", "HSE06 single point of the host alone in the dipole's cell, with a search for lower electronic states, in our DFT code (576 atoms): 44 s on one H200.", "r²SCAN relaxation of carriers that the clean core traps, in the dipole's cell, with a search for lower electronic states, in our DFT code, 2 runs (576 atoms): 328 to 339 s each on 32 vCPUs (AMD EPYC).", "dielectric-dependent r²SCAN hybrid single point of the defect in the dipole's cell, with a search for lower electronic states, in our DFT code (576 atoms): 77 s on one H100.", "dielectric-dependent r²SCAN hybrid single point of the host alone in the dipole's cell, with a search for lower electronic states, in our DFT code (576 atoms): 54 s on one H200.", "r²SCAN relaxation of the host alone in the perfect supercell, with a search for lower electronic states, in our DFT code (576 atoms): 321 s on 32 vCPUs (AMD EPYC).", "r²SCAN relaxation of the defect in the perfect supercell, with a search for lower electronic states, in our DFT code, 6 runs (576 atoms): 43 to 61 s each on one H100.", "HSE06 single point of the defect in the perfect supercell, with a search for lower electronic states, in our DFT code, 2 runs (576 atoms): 57 s each on one H100.", "HSE06 single point of the host alone in the perfect supercell, with a search for lower electronic states, in our DFT code (576 atoms): 47 s on one H100.", "dielectric-dependent r²SCAN hybrid single point of the defect in the perfect supercell, with a search for lower electronic states, in our DFT code (576 atoms): 70 s on one H100.", "dielectric-dependent r²SCAN hybrid single point of the host alone in the perfect supercell, with a search for lower electronic states, in our DFT code (576 atoms): 56 s on one H200."]}